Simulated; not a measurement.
{"formula": "CaAu4Al8Si", "space_group": "I4/mmm", "property": "Mössbauer parameters", "of": {"nucleus": "197Au"}, "method": {"name": "r²SCAN", "program": "dft", "known_error": "Those of linear gold(I) were 11 to 38% too small, and those of square-planar gold(III) up to 1.9 mm/s off, most of all where the measured one is near zero."}, "notes": ["Spin–orbit coupling is left out, which can move the gradients at and beside Au. In our tests it moved some heavy elements' by next to nothing, and Bi's in Bi₂Se₃ by over half.", "Where the asymmetry is near 1, the signs and Vzz's axis say little.", "The line was fitted to shifts from −1.47 to +2.45 mm/s, so one outside that range may be further off."], "caution": "Some of these results are doubtful; see the notes after them.", "values": {"sites": {"Au1": {"isomer_shift_mm_per_s": null, "quadrupole_splitting_mm_per_s": -0.44, "Vzz_1e21_V_per_m2": -4.19, "asymmetry": 0, "Vzz_axis": "along c"}, "Au2": {"isomer_shift_mm_per_s": null, "quadrupole_splitting_mm_per_s": -0.31, "Vzz_1e21_V_per_m2": -2.96, "asymmetry": 0, "Vzz_axis": "along c"}, "Au3": {"isomer_shift_mm_per_s": null, "quadrupole_splitting_mm_per_s": -1.28, "Vzz_1e21_V_per_m2": -12.0, "asymmetry": 0, "Vzz_axis": "along c (towards a neighbouring Si)"}, "Au4": {"isomer_shift_mm_per_s": null, "quadrupole_splitting_mm_per_s": 0.74, "Vzz_1e21_V_per_m2": 6.18, "asymmetry": 0.91, "Vzz_axis": "along c"}}}, "structure": {"cell": {"a": 5.99, "c": 28.853}, "sites": [["Ca", "4d", 0, 0.5, 0.25], ["Au", "2a", 0, 0, 0], ["Au", "2b", 0, 0, 0.5], ["Au", "4e", 0, 0, 0.2076], ["Au", "8g", 0, 0.5, 0.1043], ["Al", "16m", 0.2497, 0.2497, 0.1561], ["Al", "16m", 0.2494, 0.2494, 0.4478], ["Si", "4e", 0, 0, 0.2929]], "relaxed_in": "r²SCAN", "starting_structure": "a guess, made by putting other elements into another crystal's structure, and relaxing or resizing it with learned potentials"}, "ground_state": {"method": "r²SCAN", "program": "dft", "energy_above_hull_meV_per_atom": 0, "magnetic_order": "none"}, "notes_on_the_results": {"notes": ["The parameters are for atoms at rest. Velocities are for the γ ray of 77.3 keV. The splitting has the sign of eQVzz, for the ground level's tabulated quadrupole moment Q of +547 mb (Stone, IAEA, INDC(NDS)-0833, 2021). A site's number counts its element's sites in the structure's order.", "At Au1 the isomer shift comes out as +5.71 mm/s.", "At Au1, a coarser mesh of k-points changes the quadrupole splitting by 0.06 mm/s.", "At Au2 the isomer shift comes out as +5.71 mm/s.", "At Au3 the isomer shift comes out as +4.95 mm/s.", "At Au3, a coarser mesh of k-points changes the quadrupole splitting by 0.08 mm/s.", "At Au4 the isomer shift comes out as +5.70 mm/s.", "At Au4, a coarser mesh of k-points changes the quadrupole splitting by 0.11 mm/s.", "By Löwdin's projections in the DFT code, Au1's d orbitals hold 9.49 electrons, and dxy + dx²−y² − (dxz + dyz)/2 − dz² is 0.00, with z along the axis of Vzz; Au3's d orbitals hold 9.55 electrons, and dxy + dx²−y² − (dxz + dyz)/2 − dz² is +0.02, with z along the axis of Vzz; Au4's d orbitals hold 9.49 electrons, and dxy + dx²−y² − (dxz + dyz)/2 − dz² is −0.01, with z along the axis of Vzz. These counts move charge from anions to cations, so they compare only between sites with like neighbours, and to about 0.03 electron. A positive imbalance makes Vzz more positive, but uneven p orbitals, which aren't counted, often outweigh it.", "The isomer shift is against a source in Pt, from the density at the nucleus by a straight line that is fitted to the measured shifts of 12 sites. It misses those by nearly a fifth of their range, so the shift isn't given as a value."]}, "run_times": {"this_property": ["r²SCAN single point with electric field gradients (28 atoms, 243 k-points): 62 s on 4 vCPUs (Intel Xeon).", "r²SCAN single point with electric field gradients on a coarser k-mesh as a check (28 atoms, 100 k-points): 69 s on 4 vCPUs (Intel Xeon).", "r²SCAN single point (28 atoms, 243 k-points): 14 s on 16 vCPUs (AMD EPYC).", "Together these used 12 vCPU-minutes."]}}